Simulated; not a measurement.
{"formula": "YSc5Sb6", "space_group": "C2/m", "property": "Bader charges", "method": {"name": "r²SCAN+rVV10, with Bader's analysis of the density", "program": "our DFT code", "known_error": "In our tests on over 100 crystals, our DFT code's and VASP's mean charges of an element differed by 0.01 e in the median, and by about 0.3 e at most, in perchlorates, where our DFT code's match a calculation with all the electrons."}, "notes": ["A Bader charge is not an oxidation state: in a salt it's usually smaller, and in an alloy it also counts how the atoms share the space.", "Our own script averages the atoms' charges, and gives any maximum of the density on a bond between two like atoms of a non-metal or metalloid to those atoms.", "Electrons between the atoms, as in an electride, count as an atom's unless the density has a maximum there.", "The values leave out spin–orbit coupling."], "values": {"mean_charges_e": {"Y": 1.7, "Sc": 1.59, "Sb": -1.6}, "mean_basin_volumes_Å3": {"Y": 16.2, "Sc": 12.3, "Sb": 38.8}}, "structure": {"cell": {"a": 7.246, "b": 12.545, "c": 7.251, "beta": 109.49}, "sites": [["Y", "2a", 0, 0, 0], ["Sc", "2d", 0, 0.5, 0.5], ["Sc", "4g", 0, 0.3323, 0], ["Sc", "4h", 0, 0.1629, 0.5], ["Sb", "4i", 0.2582, 0, 0.747], ["Sb", "8j", 0.2433, 0.3289, 0.7437]], "relaxed_in": "r²SCAN+rVV10", "starting_structure": "a calculated one from the Alexandria database"}, "ground_state": {"method": "r²SCAN+rVV10", "program": "our DFT code", "energy_above_hull_meV_per_atom": 9, "magnetic_order": "none"}, "run_times": {"this_property": ["Our DFT code, r²SCAN+rVV10 single point with Bader charges (12 atoms, 288 k-points): 19 s on 16 vCPUs (AMD EPYC)."]}}